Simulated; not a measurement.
{"formula": "Sc5ZrPt4", "space_group": "P4/mmm", "property": "orbital make-up of the electronic states", "method": {"name": "r²SCAN, with Löwdin's projections of the states", "program": "our DFT code", "known_error": "In our tests on 61 crystals, our DFT code and VASP agreed within 0.05 eV on a centre and 1 point on a share nine times in ten, but another choice of orbitals often changes a share by 10 to 60% of itself, and typically moves a centre by 0.1 eV, or by 0.3 for an early metal's d and 0.7 for a metal's p."}, "notes": ["Our DFT code projects the states on free atoms' orbitals, made orthogonal by Löwdin's method, and our own script averages over energy, so counts and shares are approximate.", "A shell's centre is the mean energy of the middle 80% of its filled states, over all its element's atoms, and its marks are the means around their 10% and 90% points. Its count includes its share of the bonds, so a formally empty shell has one too.", "Energies are from the Fermi level, and states are counted down to −12 eV, or −17 for Sc 3d and Zr 4d. A shell may have gaps between its marks, so its centre is a mean and needn't be a level. Weight in a distant band can pull a mark far out, and the centre too.", "Densities of states are of both spins, and are converged to about 5%, except beside narrow peaks and in dips. Those at the Fermi level are averaged over about 0.1 eV, so beside a steep edge they take in its tail.", "The rest of the states lies in shells that aren't named, such as most elements' outer s, or in no orbital, as between the atoms. Most metals' empty p shells aren't projected on, so their neighbours' counts and shares take in part of that weight.", "The d shell of Sc is wide enough to take in part of the neighbours' states, so its weight in the filled states and at the Fermi level can be too high.", "These states are calculated without spin–orbit coupling, which would split Pt 5d."], "structure": {"cell": {"a": 3.288, "c": 17.484}, "sites": [["Sc", "1a", 0, 0, 0], ["Sc", "2g", 0, 0, 0.1881], ["Sc", "2g", 0, 0, 0.3732], ["Zr", "1d", 0.5, 0.5, 0.5], ["Pt", "2h", 0.5, 0.5, 0.0946], ["Pt", "2h", 0.5, 0.5, 0.2812]], "relaxed_in": "r²SCAN", "starting_structure": "a calculated one from the Alexandria database"}, "values": {"filled_shells": {"Sc 3d": {"electrons_per_atom": 1.8, "centre_eV": -2.61, "lower_mark_eV": -5.1, "upper_mark_eV": -0.3}, "Zr 4d": {"electrons_per_atom": 3.3, "centre_eV": -0.96, "lower_mark_eV": -2.3, "upper_mark_eV": -0.2}, "Pt 5d": {"electrons_per_atom": 9.0, "centre_eV": -3.82, "lower_mark_eV": -4.9, "upper_mark_eV": -2.3}}, "states_at_the_fermi_level_per_eV_per_atom": 0.64, "mean_states_per_eV_per_atom_in_ranges_from_the_fermi_level": {"−1.5 to 0 eV": 0.63, "−0.3 to 0 eV": 0.7, "0 to 0.3 eV": 0.71, "0 to 1.5 eV": 1.05}, "shares_at_the_fermi_level_percent": {"Sc 3d": 43, "Zr 4d": 19, "Pt 5d": 13, "the rest": 24}, "states_at_the_fermi_level_per_eV_per_atom_of_its_element": {"Sc 3d": 0.55, "Zr 4d": 1.19, "Pt 5d": 0.21}}, "ground_state": {"method": "r²SCAN", "program": "our DFT code", "energy_above_hull_meV_per_atom": 94, "magnetic_order": "none"}, "notes_on_the_results": {"notes": ["Within 1.5 eV of the Fermi level the density of states, per eV and atom and averaged over about 0.1 eV, is highest (1.66) at +1.40 eV. Within 1.5 eV of the Fermi level it is lowest (0.37) at −1.40 eV."]}, "run_times": {"this_property": ["Our DFT code, r²SCAN single point with density of states (10 atoms, 363 k-points, 1,600-point k-mesh for the density of states): 13 s on 16 vCPUs (AMD EPYC)."]}}